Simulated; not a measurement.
{"formula": "SmCoGe2", "space_group": "Cmcm", "property": "Raman spectrum", "method": {"name": "harmonic modes at Γ, from force constants by perturbation theory in r²SCAN", "program": "Our DFT code, with our own scripts for the modes and their symmetries", "known_error": "In our tests on 8 metals, half of 23 measured Raman lines were met within 2.1%, but three were 13 to 15% off."}, "notes": ["Only a few kinds of bond are examined in naming a mode's motion, so it may also stretch others.", "The lines' areas aren't calculated.", "The k-points can move a metal's low modes far: in our tests a denser mesh raised one by half in one metal, and made a large imaginary one real in another.", "Our tests of these vibrations against measurement had no crystal with a partly filled 4f shell in the core.", "The remaining notes are on the crystal's structure and ground state.", "Sm is calculated as trivalent, with its 4f electrons held in the core, so their moment and levels are left out. Its PAW file is pslibrary's, regenerated with an added f projector that was set by agreement with VASP."], "caution": "Some of these results are doubtful; see the notes after them.", "structure": {"cell": {"a": 4.194, "b": 16.468, "c": 4.171}, "sites": [["Sm", "4c", 0, 0.1091, 0.25], ["Co", "4c", 0, 0.3176, 0.25], ["Ge", "4c", 0, 0.4547, 0.25], ["Ge", "4c", 0, 0.7497, 0.25]], "relaxed_in": "r²SCAN", "starting_structure": "a calculated one from the Materials Project"}, "values": {"lines_allowed_by_symmetry": 12, "strongest_line_cm-1": null, "strongest_line_percent_of_area": null, "strongest_line_efficiency_1e-9_per_cm_per_sr": null, "total_efficiency_1e-9_per_cm_per_sr": null, "lines": [{"frequency_cm-1": 52, "symmetry": "B1g", "kinetic_energy_and_motion": "Ge 58%, Sm 38%"}, {"frequency_cm-1": 81, "symmetry": "B3g", "kinetic_energy_and_motion": "Sm 61%, Ge 23%, Co 16%"}, {"frequency_cm-1": 96, "symmetry": "B3g", "kinetic_energy_and_motion": "Co 36%, Sm 32%, Ge 32%"}, {"frequency_cm-1": 97, "symmetry": "B1g", "kinetic_energy_and_motion": "Ge 51%, Co 48%"}, {"frequency_cm-1": 107, "symmetry": "Ag", "kinetic_energy_and_motion": "Sm 99%"}, {"frequency_cm-1": 128, "symmetry": "B1g", "kinetic_energy_and_motion": "Sm 60%, Ge 38%"}, {"frequency_cm-1": 175, "symmetry": "Ag", "kinetic_energy_and_motion": "Ge 97%"}, {"frequency_cm-1": 188, "symmetry": "Ag", "kinetic_energy_and_motion": "Ge 65%, Co 34%"}, {"frequency_cm-1": 198, "symmetry": "B3g", "kinetic_energy_and_motion": "Ge 93%"}, {"frequency_cm-1": 270, "symmetry": "B1g", "kinetic_energy_and_motion": "Ge 53%, Co 46%; stretches Co–Ge"}, {"frequency_cm-1": 279, "symmetry": "B3g", "kinetic_energy_and_motion": "Ge 52%, Co 48%; stretches Co–Ge"}, {"frequency_cm-1": 305, "symmetry": "Ag", "kinetic_energy_and_motion": "Co 62%, Ge 38%; stretches Co–Ge"}], "optical_modes_by_where_symmetry_allows_them": {"Raman": "4Ag + 4B1g + 4B3g", "infrared": "3B1u + 3B2u + 3B3u"}}, "ground_state": {"method": "r²SCAN", "program": "our DFT code", "energy_above_hull_meV_per_atom": 0, "magnetic_order_without_4f_moments": "none"}, "notes_on_the_results": {"notes": ["In r²SCAN the crystal has no gap, so any laser would be in resonance.", "A separate calculation of its harmonic spectrum, by frozen waves, found no imaginary mode at its own wavevectors.", "The remaining notes are on the crystal's structure and ground state.", "Learned potentials relaxed some other structures of this formula and put them higher, and DFT didn't calculate them, so one may still be lower."]}, "run_times": {"this_property": ["Our DFT code, r²SCAN DFPT Γ-point phonons with their ground state (8 atoms, 576 k-points): 24 min on 16 vCPUs (Intel Xeon)."]}}